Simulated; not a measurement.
{"material": "monolayer PdSe₂ on Ag(100)", "family": "contacts to monolayer semiconductors", "design": {"channel": "PdSe2", "contact": "Ag", "face": "(100)"}, "system": "monolayer PdSe₂ on Ag(100)", "channel": "PdSe₂", "contact": "Ag", "contact_structure": "fcc", "contact_face": "(100)", "method": "One unstrained sheet on a slab of the contact, relaxed in r²SCAN+rVV10 by our DFT code, with 0.1 eV of Gaussian smearing, from a structure that the learned potential PET-MAD had chosen and relaxed. The free sheet's HSE06 band edges, with spin–orbit shifts from r²SCAN in VASP, are placed by the electrostatic potential at the sheet's innermost atoms. The values are the cells' weighted mean.", "check_against_measurements": {"summary": "Against published spectra of 18 monolayers on clean conductors (such as those of Bruix et al.), hole barriers were 0.20 eV off (root mean square, and 0.64 at worst), and the change from one channel to another 0.13 eV off, while three monolayer transistors' electron barriers (Xing et al. and Liu et al.) were 0.16 to 0.63 eV under the calculated ones. The change from one contact to another is much less sure: in those spectra it was 0.23 eV off, no better than predicting no change (0.20), and in devices, mostly of thicker flakes that were calculated as one sheet, it was 0.34 eV off against 0.42, a gain that rests on one laboratory's series, with only 5 of 14 large calculated changes measured at half their size or more. One more measured contact gave no result, as its relaxation didn't settle. A later comparison, with one spectrum each of MoSSe, WSSe, PtTe₂, phosphorene, arsenene and PbI₂ (such as that of Sakano et al.), was worse: their hole barriers were 0.38 eV off (0.73 for phosphorene), and a change of channel 0.41 eV, against 0.73 for predicting none. Beyond those, only the dichalcogenides of Mo and W, PtSe₂, InSe and GaSe were compared. The other properties, the metallic compounds and most of the other contacts weren't.", "properties": {"electron barrier": {"bar": "missed, with an error of 0.23 eV in a change of contact in spectra, against 0.20 for predicting no change, though it met the bar in devices and, over all the spectra, for a change of channel", "least_change_taken_as_resolved": "0.45 eV"}, "hole barrier": {"bar": "missed, with an error of 0.23 eV in a change of contact in spectra, against 0.20 for predicting no change, though it met the bar in devices and, over all the spectra, for a change of channel", "least_change_taken_as_resolved": "0.45 eV"}}, "failed": {"a barrier's change between two contacts, against spectra": "an error in a change of 0.23 eV, against a bar of 0.40 and 0.20 for predicting no change, though it beat that against devices"}}, "limits": "This is an ideal, clean and static contact to an undoped sheet, unlike a metal that is evaporated straight onto one. The free sheet's edges are moved rigidly, which leaves out the contact's screening of the gap and the mixing of their states. Barriers read from transistors can be far lower. Only pure Fe, Co and Ni have spin, and no charge density wave is looked for, though a contact's free top layer can relax into one. The sheet can shift one thin slab's work function by up to about 0.3 eV.", "caution": "Some of these results are doubtful; see the notes after them.", "definitions": "The electron barrier is the sheet's conduction edge less the Fermi level, and the hole barrier the Fermi level less its valence edge. The spacing is between the two facing planes of atoms. The work of separation parts the two without letting either relax.", "free_sheet": {"structure": "pentagonal", "lattice_A": [5.642, 5.847], "ionisation_energy_eV": 5.971, "electron_affinity_eV": 3.726}, "values": {"electron_barrier_eV": 0.647, "hole_barrier_eV": 1.598, "work_function_of_slab_underside_eV": 4.295, "vacuum_level_change_on_adding_sheet_eV": 0.261, "rigid_work_of_separation_J_per_m2": 1.01, "spacing_between_outer_planes_A": 2.371}, "cells": [{"contact_thickness": "5 planes", "contact_strains": [0.0142, -0.0214], "area_A2": 32.98, "weight": 0.5, "values": {"electron_barrier_eV": 0.64, "hole_barrier_eV": 1.605, "work_function_of_slab_underside_eV": 4.265, "vacuum_level_change_on_adding_sheet_eV": 0.295, "rigid_work_of_separation_J_per_m2": 1.025, "spacing_between_outer_planes_A": 2.344}, "largest_force_eV_per_A": 0.025, "structure_from_learned_potential": {"cell_A": [[5.642, 0.0, 0.0], [0.0, 5.847, 0.0], [0.0, 0.0, 26.229]], "symbols": ["Se", "Se", "Pd", "Pd", "Se", "Se", "Ag", "Ag", "Ag", "Ag", "Ag", "Ag", "Ag", "Ag", "Ag", "Ag", "Ag", "Ag", "Ag", "Ag", "Ag", "Ag", "Ag", "Ag", "Ag", "Ag"], "positions_A": [[6.262, 2.345, 19.228], [7.854, 5.27, 19.228], [8.434, 3.064, 18.358], [11.32, 5.986, 18.361], [9.077, 6.657, 17.668], [10.679, 3.734, 17.671], [2.822, 2.933, 15.306], [2.79, -0.039, 15.235], [0.033, 2.887, 15.237], [0.003, 0.013, 15.304], [4.231, 4.385, 13.227], [4.231, 1.462, 13.227], [1.41, 4.385, 13.227], [1.41, 1.462, 13.227], [0.0, 0.0, 11.133], [0.0, 2.923, 11.133], [2.821, 0.0, 11.133], [2.821, 2.923, 11.133], [1.41, 1.462, 9.039], [1.41, 4.385, 9.039], [4.231, 1.462, 9.039], [4.231, 4.385, 9.039], [2.821, 2.923, 7.0], [2.821, 5.847, 7.0], [5.642, 2.923, 7.0], [5.642, 5.847, 7.0]]}, "structure_after_dft": {"cell_A": [[5.642, 0.0, 0.0], [0.0, 5.847, 0.0], [0.0, 0.0, 26.229]], "symbols": ["Se", "Se", "Pd", "Pd", "Se", "Se", "Ag", "Ag", "Ag", "Ag", "Ag", "Ag", "Ag", "Ag", "Ag", "Ag", "Ag", "Ag", "Ag", "Ag", "Ag", "Ag", "Ag", "Ag", "Ag", "Ag"], "positions_A": [[6.303, 2.532, 19.18], [7.801, 5.455, 19.181], [8.434, 3.296, 18.243], [11.311, 6.219, 18.242], [9.05, 6.876, 17.585], [10.695, 3.953, 17.586], [2.823, 2.948, 15.267], [2.79, -0.039, 15.216], [0.031, 2.884, 15.216], [-0.002, 0.025, 15.267], [4.231, 4.385, 13.209], [4.231, 1.462, 13.209], [1.41, 4.385, 13.209], [1.41, 1.462, 13.209], [0.0, 0.0, 11.152], [0.0, 2.923, 11.152], [2.821, 0.0, 11.152], [2.821, 2.923, 11.152], [1.41, 1.462, 9.102], [1.41, 4.385, 9.102], [4.231, 1.462, 9.102], [4.231, 4.385, 9.102], [2.821, 2.923, 7.083], [2.821, 5.847, 7.083], [5.642, 2.923, 7.083], [5.642, 5.847, 7.083]]}}, {"contact_thickness": "6 planes", "contact_strains": [0.0142, -0.0214], "area_A2": 32.98, "weight": 0.5, "values": {"electron_barrier_eV": 0.654, "hole_barrier_eV": 1.591, "work_function_of_slab_underside_eV": 4.324, "vacuum_level_change_on_adding_sheet_eV": 0.227, "rigid_work_of_separation_J_per_m2": 0.994, "spacing_between_outer_planes_A": 2.398}, "largest_force_eV_per_A": 0.02, "structure_from_learned_potential": {"cell_A": [[5.642, 0.0, 0.0], [0.0, 5.847, 0.0], [0.0, 0.0, 28.323]], "symbols": ["Se", "Se", "Pd", "Pd", "Se", "Se", "Ag", "Ag", "Ag", "Ag", "Ag", "Ag", "Ag", "Ag", "Ag", "Ag", "Ag", "Ag", "Ag", "Ag", "Ag", "Ag", "Ag", "Ag", "Ag", "Ag", "Ag", "Ag", "Ag", "Ag"], "positions_A": [[6.261, 2.33, 21.321], [7.852, 5.254, 21.323], [8.433, 3.048, 20.452], [11.318, 5.971, 20.456], [9.075, 6.642, 19.763], [10.678, 3.719, 19.765], [2.82, 2.934, 17.397], [2.792, -0.036, 17.326], [0.031, 2.887, 17.327], [0.004, 0.011, 17.395], [4.231, 4.385, 15.316], [4.231, 1.462, 15.316], [1.41, 4.385, 15.316], [1.41, 1.462, 15.316], [0.0, 0.0, 13.224], [0.0, 2.923, 13.224], [2.821, 0.0, 13.224], [2.821, 2.923, 13.224], [1.41, 1.462, 11.136], [1.41, 4.385, 11.136], [4.231, 1.462, 11.136], [4.231, 4.385, 11.136], [2.821, 2.923, 9.041], [2.821, 5.847, 9.041], [5.642, 2.923, 9.041], [5.642, 5.847, 9.041], [4.231, 4.385, 7.0], [4.231, 1.462, 7.0], [1.41, 4.385, 7.0], [1.41, 1.462, 7.0]]}, "structure_after_dft": {"cell_A": [[5.642, 0.0, 0.0], [0.0, 5.847, 0.0], [0.0, 0.0, 28.323]], "symbols": ["Se", "Se", "Pd", "Pd", "Se", "Se", "Ag", "Ag", "Ag", "Ag", "Ag", "Ag", "Ag", "Ag", "Ag", "Ag", "Ag", "Ag", "Ag", "Ag", "Ag", "Ag", "Ag", "Ag", "Ag", "Ag", "Ag", "Ag", "Ag", "Ag"], "positions_A": [[6.298, 2.328, 21.282], [7.82, 5.252, 21.281], [8.441, 3.082, 20.357], [11.318, 6.005, 20.357], [9.06, 6.666, 19.705], [10.7, 3.743, 19.706], [2.829, 2.937, 17.345], [2.784, -0.033, 17.27], [0.037, 2.89, 17.269], [-0.007, 0.014, 17.344], [4.231, 4.385, 15.28], [4.231, 1.462, 15.28], [1.41, 4.385, 15.28], [1.41, 1.462, 15.28], [0.0, 0.0, 13.218], [0.0, 2.923, 13.218], [2.821, 0.0, 13.218], [2.821, 2.923, 13.218], [1.41, 1.462, 11.166], [1.41, 4.385, 11.166], [4.231, 1.462, 11.166], [4.231, 4.385, 11.166], [2.821, 2.923, 9.107], [2.821, 5.847, 9.107], [5.642, 2.923, 9.107], [5.642, 5.847, 9.107], [4.231, 4.385, 7.092], [4.231, 1.462, 7.092], [1.41, 4.385, 7.092], [1.41, 1.462, 7.092]]}}], "notes_on_the_results": {"notes": ["the sheet is chemically bound, by over 1 J/m², so mixed states may lie in its gap, and the barriers only say where the free sheet's edges would lie"]}, "run_times": ["starting structure from the learned potential PET-MAD, 2 runs (26 to 30 atoms): 27 to 34 s each on 16 vCPUs (AMD EPYC).", "r²SCAN+rVV10 relaxation in our DFT code, 2 runs (26 to 30 atoms): 120 to 121 s each on 16 vCPUs (AMD EPYC).", "r²SCAN+rVV10 single point in our DFT code, 2 runs (26 to 30 atoms): 104 to 284 s each on 16 vCPUs (AMD EPYC, Intel Xeon).", "r²SCAN+rVV10 single points on the whole and its two parts in our DFT code, 2 runs (26 to 30 atoms): 44 to 81 s each on 16 vCPUs (AMD EPYC)."]}